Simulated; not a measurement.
{"formula": "CuFe5(PO4)6", "space_group": "R3", "property": "magnetic ground state among collinear orders", "method": {"name": "r²SCAN+U (U = 3 eV on Cu and 2.5 eV on Fe)", "program": "dft", "known_error": "On oxides and halides with a U in our tests, it told rightly whether a magnet has a net moment or is an antiferromagnet in 158 of 184, missed measured ordered moments by 0.3 μB on average, and gave an order to 10 of 11 that really have none. Its competing phases and elements may have used any of our builds. Put on one zero, their energies agreed within 0.13 meV per atom in nine of ten, but about one magnetic run in fifty ended in another state."}, "notes": ["The moments are spins alone, and a site's is that within a sphere whose radius is about 0.4 of its atom's shortest bond.", "A label such as Fe1 counts that element's sites, in the structure's order.", "In our tests on ten oxides and oxychlorides of divalent Cu, the gap in r²SCAN with a U missed measured ones by 0.4 eV on average, and was from 1.0 too narrow to 0.4 too wide.", "Where Cu is beyond divalent, the gap and the moments can be false: r²SCAN with a U gave both to LaCuO₃, whose films are paramagnetic metals (Wang et al., arXiv:2504.07369, 2025)."], "caution": "Some of these results are doubtful; see the notes after them.", "values": {"magnetic_order": "ferrimagnetic", "kind_of_order_is_decided_in_this_method": true, "net_moment_μB_per_formula_unit": 3.0, "magnetisation_T": 0.082, "site_moments_μB": {"Cu": -1.05, "Fe1": 4.11, "Fe2": -3.97, "Fe3": 3.96, "Fe4": -4.11, "Fe5": 3.96, "O2": -0.09, "O4": 0.06, "O5": -0.08, "O6": 0.08}, "list_of_orders": [{"order": "the ground state's order (spins opposed in all of the Cu–Fe1 pairs at 2.89 Å, all of the Fe1–Fe2 pairs at 2.93 Å and all of the Fe3–Fe4 pairs at 2.94 Å)", "energy_meV_per_magnetic_atom": -30}, {"order": "spins opposed in none of the Cu–Fe1 pairs at 2.89 Å, none of the Fe1–Fe2 pairs at 2.93 Å and all of the Fe3–Fe4 pairs at 2.94 Å", "energy_meV_per_magnetic_atom": -29}, {"order": "spins opposed in none of the Cu–Fe1 pairs at 2.89 Å, all of the Fe1–Fe2 pairs at 2.93 Å and all of the Fe3–Fe4 pairs at 2.94 Å", "energy_meV_per_magnetic_atom": -27}, {"order": "Cu opposed to Fe (spins opposed in all of the Cu–Fe1 pairs at 2.89 Å, none of the Fe1–Fe2 pairs at 2.93 Å and none of the Fe3–Fe4 pairs at 2.94 Å)", "energy_meV_per_magnetic_atom": -16.1}, {"order": "parallel spins", "energy_meV_per_magnetic_atom": 0}]}, "structure": {"cell": {"a": 8.551, "c": 20.085}, "sites": [["Cu", "3a", 0, 0, 0.0021], ["Fe", "3a", 0, 0, 0.1464], ["Fe", "3a", 0, 0, 0.2922], ["Fe", "3a", 0, 0, 0.4998], ["Fe", "3a", 0, 0, 0.6462], ["Fe", "3a", 0, 0, 0.7931], ["P", "9b", -0.0008, 0.7006, 0.3955], ["P", "9b", 0.0379, 0.3701, 0.5644], ["O", "9b", 0.0054, 0.1747, 0.5746], ["O", "9b", 0.0044, 0.204, 0.9614], ["O", "9b", 0.012, 0.8355, 0.0742], ["O", "9b", 0.0095, 0.8054, 0.4577], ["O", "9b", 0.1388, 0.6776, 0.0002], ["O", "9b", 0.1454, 0.4614, 0.5026], ["O", "9b", 0.165, 0.6744, 0.385], ["O", "9b", 0.1683, 0.4855, 0.8849]], "relaxed_in": "r²SCAN+U (U = 3 eV on Cu and 2.5 eV on Fe)", "starting_structure": "a calculated one from the Alexandria database"}, "ground_state": {"method": "r²SCAN+U", "program": "dft", "energy_above_hull_meV_per_atom": 70}, "notes_on_the_results": {"notes": ["By their coarse meshes of k-points, the list's energies can be several meV off.", "Spins are opposed in all of the Cu–Fe1 pairs at 2.90 Å and in all of the Fe1–Fe2 pairs at 2.93 Å.", "This is the lowest state found from 82 collinear starts. The list's distances and energies, per Cu or Fe atom, are from rougher runs with fewer k-points, on the structure relaxed from parallel spins. With the two compared states relaxed and with the full k-points, this state lies 31 meV per Cu or Fe atom below parallel spins. The list leaves out further states, from −27 up."]}}